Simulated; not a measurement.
{"formula": "Ni3Co3Te2O16", "space_group": "Cm", "property": "Bader charges", "method": {"name": "r²SCAN+U (U = 2.4 eV on Ni and 2.3 eV on Co), with Bader's analysis of the density", "program": "our DFT code", "known_error": "In our tests on over 100 crystals, our DFT code's and VASP's mean charges of an element differed by 0.01 e in the median, and by about 0.3 e at most, in perchlorates, where our DFT code's match a calculation with all the electrons."}, "notes": ["Sites are numbered by element in the order of the structure's list, and are given only where an element's atoms differ by 0.05 e or more.", "A Bader charge is not an oxidation state: in a salt it's usually smaller, and in an alloy it also counts how the atoms share the space.", "Our own script averages the atoms' charges, and gives any maximum of the density on a bond between two like atoms of a non-metal or metalloid to those atoms.", "Electrons between the atoms, as in an electride, count as an atom's unless the density has a maximum there.", "The values leave out spin–orbit coupling.", "The remaining notes are on the crystal's structure and ground state.", "r²SCAN+U can choose the wrong magnetic order, or give one to a crystal that really has none."], "caution": "The crystal's structure or ground state is in some doubt; see the notes after the results.", "structure": {"cell": {"a": 9.75, "b": 5.632, "c": 8.977, "beta": 90.35}, "sites": [["Ni", "2a", 0, 0, 0], ["Ni", "4b", 0.0864, 0.2515, 0.5005], ["Co", "2a", 0.3395, 0, 0.5021], ["Co", "4b", 0.2531, 0.2532, 0.0008], ["Te", "2a", 0.5002, 0, 0.7776], ["Te", "2a", 0.8349, 0, 0.2758], ["O", "2a", 0.0044, 0, 0.3797], ["O", "2a", 0.1693, 0, 0.5976], ["O", "2a", 0.1695, 0, 0.0986], ["O", "2a", 0.3311, 0, 0.8833], ["O", "2a", 0.5047, 0, 0.401], ["O", "2a", 0.6544, 0, 0.6351], ["O", "2a", 0.6855, 0, 0.1256], ["O", "2a", 0.8342, 0, 0.8975], ["O", "4b", 0.0863, 0.244, 0.8834], ["O", "4b", 0.2537, 0.2437, 0.381], ["O", "4b", 0.4111, 0.2746, 0.1236], ["O", "4b", 0.4239, 0.2245, 0.6283]], "relaxed_in": "r²SCAN+U (U = 2.4 eV on Ni and 2.3 eV on Co)", "starting_structure": "a calculated one from the Alexandria database"}, "values": {"mean_charges_e": {"Ni": 1.51, "Co": 1.55, "Te": 3.36, "O": -0.99}, "charges_of_unlike_sites_e": {"O1": -1.1, "O2": -0.84, "O3": -0.86, "O4": -1.11, "O5": -0.87, "O6": -0.97, "O7": -1.01, "O8": -0.88, "O9": -1.09, "O10": -1.11, "O11": -0.96, "O12": -0.98}, "mean_basin_volumes_Å3": {"Ni": 7.1, "Co": 7.1, "Te": 8.9, "O": 11.6}}, "ground_state": {"method": "r²SCAN+U", "program": "our DFT code", "energy_above_hull_meV_per_atom": 133, "magnetic_order": "ferromagnetic"}, "notes_on_the_results": {"notes": ["The remaining notes are on the crystal's structure and ground state.", "The crystal comes out as a metal with its U, which suits insulators: a U favours moments, and an order of charges or orbitals that would open a gap can be missed."]}, "run_times": {"this_property": ["Our DFT code, r²SCAN+U single point with Bader charges (24 atoms, 360 k-points, spin-polarised): 7.7 min on 16 vCPUs (AMD EPYC)."]}}